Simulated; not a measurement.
{"formula": "C17H13BrN4O2", "space_group": "P-1", "property": "band gap", "method": {"name": "HSE06, without phonons or spin–orbit coupling, but for the values that name the coupling", "program": "dft", "known_error": ""}, "notes": ["Coordinates of k are in the reciprocal axes of the conventional cell."], "structure": {"cell": {"a": 8.282, "b": 8.468, "c": 11.973, "alpha": 93.16, "beta": 107.04, "gamma": 113.3}, "sites": [["C", "2i", 0.0409, 0.3522, 0.4409], ["C", "2i", 0.0419, 0.2597, 0.5328], ["C", "2i", 0.0622, 1.0011, 0.8112], ["C", "2i", 0.0553, 0.23, 0.0767], ["C", "2i", 0.0866, 0.1475, 0.1794], ["C", "2i", 0.1152, 0.9759, 0.3687], ["C", "2i", 0.1208, 0.8818, 0.4684], ["C", "2i", 0.1249, 0.7, 0.6546], ["C", "2i", 0.1612, 0.7658, 0.1087], ["C", "2i", 0.2697, 1.0021, 1.002], ["C", "2i", 0.2589, 0.2079, 0.2726], ["C", "2i", 0.2729, 0.121, 0.3667], ["C", "2i", 0.2848, 0.9315, 0.5663], ["C", "2i", 0.2876, 0.8422, 0.66], ["C", "2i", 0.3849, 0.2297, 0.8914], ["C", "2i", 0.4144, 0.5275, 0.3136], ["C", "2i", 0.4299, 0.3693, 0.2769], ["H", "2i", 0.0581, 0.7481, 0.1517], ["H", "2i", 0.1658, 0.4638, 0.4428], ["H", "2i", 0.1695, 0.296, 0.6077], ["H", "2i", 0.1514, 0.6375, 0.0779], ["H", "2i", 0.3005, 0.8482, 0.1706], ["H", "2i", 0.3467, 0.3388, 0.8946], ["H", "2i", 0.4059, 0.208, 0.8074], ["H", "2i", 0.4048, 0.1692, 0.4395], ["H", "2i", 0.4126, 0.0429, 0.5727], ["H", "2i", 0.4133, 0.8839, 0.7371], ["H", "2i", 0.4498, 0.3712, 0.1908], ["H", "2i", 0.5105, 0.2567, 0.966], ["H", "2i", 0.4462, 0.6304, 0.6573], ["O", "2i", 0.1739, 0.3611, 0.0605], ["O", "2i", 0.42, 0.0709, 0.0832], ["N", "2i", 0.0491, 0.0833, 0.7201], ["N", "2i", 0.1239, 0.8509, 0.0075], ["N", "2i", 0.2346, 0.071, 0.9007], ["N", "2i", 0.4018, 0.6508, 0.3478], ["Br", "2i", 0.1298, 0.5716, 0.7797]], "relaxed_in": "r²SCAN+rVV10", "starting_structure": "a measured one from the Crystallography Open Database"}, "values": {"band_gap_eV": 3.35, "gap_type": "direct", "valence_top_at": "zone-boundary point k = (0.5, 0, 0)", "conduction_bottom_at": "zone-boundary point k = (0.5, 0, 0)", "least_direct_gap_eV": 3.35, "band_gap_with_spin_orbit_eV": 3.35}, "ground_state": {"method": "r²SCAN+rVV10", "program": "dft", "energy_above_hull_meV_per_atom": 242, "band_gap_eV": 2.7, "magnetic_order": "none"}, "notes_on_the_results": {"notes": ["The valence bands are as high at a point near k = (0.28, −0.09, 0.05), to within 0.01 eV.", "Spin–orbit coupling doesn't change the gap in r²SCAN on this structure, and so is taken not to change HSE06's.", "The remaining notes are on the crystal's structure and ground state.", "Its volume ends 8% smaller than in the measured structure from which it began. The calculation leaves out thermal and zero-point expansion."]}, "run_times": {"this_property": ["HSE06 single point with band energies (74 atoms, 12 k-points, bands at 7 k-points): 66 s on 32 vCPUs (Intel Xeon).", "r²SCAN single point, 2 runs (74 atoms): 25 s (18 k-points) and 53 s (60 k-points) on 16 vCPUs (Intel Xeon).", "r²SCAN single point with band energies, 3 runs (74 atoms, 18 k-points): from 31 s (bands at 31 k-points) to 72 s (bands at 30 k-points) on 16 vCPUs (Intel Xeon), summing to 2.4 min.", "r²SCAN+SOC single point with band energies (74 atoms, 18 k-points, with a search for the band edges over many further k-points): 73 s on 16 vCPUs (Intel Xeon).", "Together these used 1.9 vCPU-hours.", "Of these, the runs added for a study of the band edges with spin–orbit coupling (methods run: r²SCAN, r²SCAN+SOC) used 79 vCPU-minutes.", "A calculation may also rest on runs that weren't added for it."]}}